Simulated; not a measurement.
{"formula": "SrPtSi3", "space_group": "I4mm", "property": "plasma frequency and Fermi velocity", "method": {"name": "r²SCAN", "program": "The DFT code and BoltzTraP2 26.3.1", "known_error": "In our tests on 28 metals, its plasma frequencies missed the measured ones by 13% in the median and were mostly too high, most of all in the magnets Fe and FeSn, at 1.7 and 2.6 times the measured."}, "notes": ["BoltzTraP2 interpolated the bands from 210 irreducible k-points. The sums over the Fermi surface are at 300 K, without spin–orbit coupling. The plasma frequency is Drude's, unscreened. All electrons are taken to have one mean free path λ, which isn't calculated. Correlations that make electrons heavier are left out."], "structure": {"cell": {"a": 4.32, "c": 9.909}, "sites": [["Sr", "2a", 0, 0, 0], ["Pt", "2a", 0, 0, 0.3554], ["Si", "2a", 0, 0, 0.6028], ["Si", "4b", 0, 0.5, 0.2428]], "relaxed_in": "r²SCAN", "starting_structure": "a calculated one, made by putting other elements into a structure from the Materials Project or the Crystallography Open Database and relaxing it with the learned potential PET-OMat"}, "values": {"plasma_frequency_eV": 4.75, "rms_fermi_velocity_1e5_m_per_s": 7.33, "resistivity_times_mean_free_path_1e-16_ohm_m2": 16.9, "lowest_plasma_frequency_eV": 4.13, "highest_plasma_frequency_eV": 5.03, "resistivity_times_mean_free_path_along_best_axis_1e-16_ohm_m2": 15.6, "resistivity_times_mean_free_path_along_worst_axis_1e-16_ohm_m2": 20.0}, "ground_state": {"method": "r²SCAN", "program": "dft", "energy_above_hull_meV_per_atom": 0, "magnetic_order": "none"}, "notes_on_the_results": {"notes": ["The plasma frequency is 5.03 eV in the ab plane and 4.13 along c, with a root mean square of 4.75. On their own k-mesh, these sums have 0.30 states per eV and atom at the Fermi level.", "The resistivity times λ is 15.6 × 10⁻¹⁶ Ω m² in the ab plane and 20.0 along c, with a harmonic mean of 16.9."]}, "run_times": {"this_property": ["r²SCAN single point with band energies, 3 runs (5 atoms, 512 k-points): from 13 s (bands at 89 k-points) to 26 s (bands at 320 k-points) on 4 vCPUs (AMD EPYC), summing to 60 s.", "BoltzTraP2, band interpolation and Boltzmann transport, 2 runs (5 atoms, 3 bands): 6 s (89 irreducible k-points) and 6 s (210 irreducible k-points) on 4 vCPUs (AMD EPYC).", "Together these used 4.8 vCPU-minutes."]}}